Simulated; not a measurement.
{"material": "amorphous SiO₂/largely crystalline HfO₂ with an oxide layer of 50% Ce and 50% Yb, at 3.6×10¹⁴ cations/cm²", "family": "thinner and thicker dipole layers between amorphous silica and largely crystalline hafnia", "design": {"dopant": "Ce", "codopant": "Yb", "share": 50, "cations": 4}, "added_cations_1e14_per_cm2": {"Ce": 1.81, "Yb": 1.81}, "method": "Learned potentials made this structure. NEP89 quenched the two films, and PET-MAD relaxed them, and then, with every mass set to 25 u, melted the middle of the stack at 5000 K, held it at 3200 K for 4.5 ps, cooled it to 1400 K in 9 ps and then to 100 K, and relaxed it. r²SCAN in VASP at 420 eV (PAW, Γ point, dipole correction) then relaxed it for up to 12 steps, towards 0.12 eV/Å. Atoms tagged 0 stayed where the potentials put them, and those tagged 2 moved as one body. A threshold shift is the vacuum step of a blank, which is the same stack with a layer of HfO₂, less this stack's. The learned potential is poor for open 4f shells, so it melted Lu in place of Yb, and only the DFT relaxation tells the two apart. There Yb is trivalent, with its 4f electrons held in the core, so their levels are left out of the gap. Our DFT code has no PAW file of Eu, Gd or Yb with 4f in the core, so VASP calculated these cells. The undoped ones are our DFT code's. The blank's layer has as many cations as this one. What HSE06 adds to the blank is taken from a blank with eight. No cell was tested for whether bonds still join the silica to the hafnia.", "check_against_measurements": "At this dose the method failed its check. With La, Al and Y, mean shifts from the blank were 0.165 V off, where predicting no shift gives 0.166, though the three came out in the measured order. From the stack with no layer, which wasn't the check's zero, they were 0.05 V off. The measured values were interpolated or scaled from other doses, and the other elements and quantities are unchecked at this one. No measured shift was compared for Ce. No measured shift was compared for Yb.", "limits": "There is no silicon channel, gate metal or fixed charge, and the layer was put at the interface by hand. The potentials have no explicit long-range electrostatics. PET-MAD's energies favour large dipoles more than r²SCAN's do, so it probably exaggerates differences between layers. The slab's free faces can set its gap. The melt's height is fixed by an assumed volume for each oxide, which the added thickness mostly repeats.", "note": "This is one small glass. Its step scatters from glass to glass by 0.6 to 1.2 V, depending on the layer, so only the mean of many is a prediction. A state's shares are of its weight inside VASP's PAW spheres, and another division would give other shares.", "zero_of_the_shifts": "The blank only adds HfO₂ to HfO₂, which should shift nothing, yet its vacuum step lies 0.21 ± 0.05 V from that of the stack with no layer, for an unknown cause. So the zero of these shifts is unsure by about that much, and those from the blank were mostly more negative than the measured ones.", "threshold_shift_of_all_cells_V": {"mean": -0.228, "standard_error": 0.074, "cells": 122, "mean_from_the_stack_with_no_layer": -0.015}, "r2SCAN": {"vacuum_step_hafnia_less_silica_eV": -0.822, "slab_gap_eV": 1.381, "highest_filled_state_shares": {"O": 0.89, "Si": 0.0, "Hf": 0.09, "Yb": 0.02, "Ce": 0.01}, "lowest_empty_state_shares": {"O": 0.01, "Si": 0.0, "Hf": 0.0, "Yb": 0.0, "Ce": 0.98}, "threshold_shift_V": -1.098, "largest_force_left_eV_per_angstrom": 0.199, "dopants": {"Ce": {"effective_coordination_number": 3.06, "oxygen_bond_angstrom": 2.112, "share_of_its_oxygens_on_Si": 0.5, "share_of_its_oxygens_on_Hf": 0.38}, "Yb": {"effective_coordination_number": 5.39, "oxygen_bond_angstrom": 2.172, "share_of_its_oxygens_on_Si": 0.5, "share_of_its_oxygens_on_Hf": 0.58}}, "Si_O_Si_bridges": 39, "oxygens_on_one_Si": 18, "O_O_bonds": 0}, "structure_from_the_learned_potentials": {"cell_angstrom": [10.5, 10.5, 28.0], "elements": "O O O O O O O O Si O Si O O O Si O Si O O Si O Si O O Si Si Si O O O Si O O O Si O Si O O O Si O O O O O O O O Si Si Si Si O Si O O O O Si O O Si O Si O Si O O O Si Si Hf O O Hf Hf O O O O Hf O O O O O Hf O Hf O O O O Hf O O Hf O Hf O Hf O O O O O O Hf O O O O Hf Hf Hf O Hf O O Hf O O O Hf O Hf O O O Hf Hf O O Hf O Hf O O O Hf O Hf O Yb O O Yb Ce O O Ce O O O", "tags": "00101010110110110010100000011110010101010110100010100010111100111010101121212222121221211112112121121212221122221211212211212212212211211112121111111111111", "positions_angstrom": [[5.346, 7.885, 5.565], [6.791, 5.822, 5.966], [6.548, 8.948, 9.717], [0.037, 2.566, 6.781], [1.759, 7.298, 14.427], [3.437, 4.273, 8.2], [10.296, 1.996, 10.72], [1.665, 0.792, 5.813], [4.236, 7.133, 11.211], [6.24, 1.138, 10.357], [1.586, 2.216, 6.575], [7.404, 4.856, 10.102], [0.619, 9.984, 9.985], [2.336, 8.826, 7.311], [7.136, 0.033, 9.536], [1.911, 3.489, 10.157], [7.77, 0.373, 6.413], [4.191, 5.452, 5.941], [4.876, 9.674, 14.363], [1.474, 7.513, 7.788], [6.794, 9.675, 12.842], [8.383, 5.905, 6.235], [7.542, 0.557, 8.009], [5.347, 9.317, 7.761], [9.937, 8.491, 6.025], [5.214, 8.133, 8.876], [2.143, 9.734, 5.95], [0.792, 4.108, 12.193], [3.261, 5.893, 11.499], [3.99, 8.092, 9.908], [10.084, 0.382, 10.878], [5.153, 6.782, 7.96], [8.458, 3.424, 8.1], [4.17, 2.721, 12.059], [2.932, 2.97, 9.015], [4.559, 8.075, 12.463], [5.375, 6.476, 6.363], [9.708, 8.016, 13.697], [8.534, 5.994, 7.86], [1.739, 8.475, 11.828], [9.028, 3.075, 6.602], [7.867, 6.51, 12.2], [9.939, 4.553, 9.85], [8.937, 9.77, 6.114], [9.914, 7.728, 10.783], [9.098, 7.178, 5.488], [3.725, 9.862, 5.509], [1.899, 6.135, 7.008], [8.551, 10.447, 10.394], [8.52, 4.809, 8.97], [6.806, 5.577, 11.439], [2.922, 4.879, 6.769], [5.168, 9.394, 6.133], [10.449, 7.977, 7.479], [3.686, 10.332, 15.278], [0.84, 8.941, 5.246], [5.654, 6.482, 10.748], [4.449, 0.161, 11.857], [10.137, 10.297, 12.394], [4.778, 1.551, 11.055], [6.382, 10.398, 5.7], [2.355, 1.893, 7.961], [0.827, 8.39, 10.475], [4.053, 2.048, 9.687], [6.772, 3.788, 13.807], [8.192, 1.866, 5.905], [5.18, 9.532, 12.78], [2.261, 3.598, 5.977], [1.57, 7.428, 9.379], [8.988, 4.465, 5.75], [0.355, 3.527, 10.71], [2.74, 6.284, 15.242], [3.82, 2.456, 22.329], [3.794, 9.593, 16.754], [2.531, 4.209, 22.699], [5.75, 4.216, 17.109], [1.155, 4.208, 21.229], [0.033, 9.458, 20.933], [7.812, 5.951, 20.738], [7.807, 9.453, 20.738], [6.795, 2.149, 13.687], [3.817, 9.456, 22.33], [6.795, 6.118, 17.005], [5.286, 5.957, 20.931], [4.971, 7.706, 22.75], [6.914, 4.117, 18.871], [2.559, 9.456, 20.747], [5.243, 7.538, 17.218], [9.053, 0.448, 18.547], [0.016, 0.786, 17.168], [9.108, 0.38, 15.62], [7.777, 7.705, 22.691], [6.562, 0.739, 19.126], [10.415, 5.091, 15.193], [1.154, 7.709, 21.231], [9.622, 5.11, 18.369], [2.526, 0.706, 22.701], [2.383, 9.416, 18.485], [4.396, 2.819, 17.859], [3.823, 5.956, 22.327], [9.463, 2.645, 17.349], [6.406, 4.208, 21.224], [6.496, 7.743, 19.108], [10.218, 7.709, 22.754], [4.973, 4.207, 22.752], [2.529, 7.709, 22.702], [1.763, 4.222, 18.986], [1.499, 2.247, 16.968], [9.066, 9.456, 22.322], [2.563, 5.96, 20.746], [0.035, 2.458, 20.933], [5.282, 9.458, 20.934], [3.706, 0.554, 18.86], [9.067, 2.457, 22.323], [5.153, 0.801, 17.547], [1.016, 8.96, 13.59], [4.969, 0.707, 22.754], [2.601, 2.324, 18.637], [7.776, 0.709, 22.687], [10.216, 0.707, 22.751], [2.655, 6.133, 18.628], [1.394, 7.672, 19.13], [7.778, 4.209, 22.7], [3.807, 7.87, 18.564], [6.399, 0.708, 21.222], [7.809, 2.465, 20.739], [7.78, 9.367, 18.614], [0.038, 5.959, 20.938], [10.22, 4.206, 22.753], [1.229, 0.739, 19.1], [1.152, 0.708, 21.229], [9.067, 5.955, 22.325], [8.963, 7.912, 18.207], [4.158, 6.978, 15.63], [6.401, 7.708, 21.221], [2.933, 4.961, 14.246], [2.9, 4.238, 12.441], [6.443, 9.537, 17.011], [4.474, 1.209, 15.654], [2.561, 2.454, 20.747], [8.082, 6.174, 18.592], [5.283, 2.458, 20.933], [7.981, 2.293, 18.568], [2.282, 10.266, 14.5], [8.473, 8.587, 12.016], [4.487, 5.566, 17.921], [6.76, 2.119, 16.938], [0.39, 4.227, 17.044], [9.813, 5.734, 13.506], [6.113, 4.521, 12.461], [1.076, 9.638, 17.027], [7.228, 0.539, 14.933], [2.05, 5.814, 16.681], [5.943, 4.184, 15.131], [8.315, 4.257, 13.763]]}, "structure_after_r2SCAN": {"cell_angstrom": [10.5, 10.5, 28.0], "elements": "O O O O O O O O Si O Si O O O Si O Si O O Si O Si O O Si Si Si O O O Si O O O Si O Si O O O Si O O O O O O O O Si Si Si Si O Si O O O O Si O O Si O Si O Si O O O Si Si Hf O O Hf Hf O O O O Hf O O O O O Hf O Hf O O O O Hf O O Hf O Hf O Hf O O O O O O Hf O O O O Hf Hf Hf O Hf O O Hf O O O Hf O Hf O O O Hf Hf O O Hf O Hf O O O Hf O Hf O Yb O O Yb Ce O O Ce O O O", "tags": "00101010110110110010100000011110010101010110100010100010111100111010101121212222121221211112112121121212221122221211212211212212212211211112121111111111111", "positions_angstrom": [[5.346, 7.885, 5.565], [6.791, 5.822, 5.966], [6.521, 8.961, 9.739], [0.037, 2.566, 6.781], [1.45, 7.262, 14.251], [3.437, 4.273, 8.2], [10.264, 1.993, 10.638], [1.665, 0.792, 5.813], [4.074, 7.133, 11.089], [6.192, 1.132, 10.378], [1.586, 2.216, 6.575], [7.336, 4.867, 10.037], [0.535, 9.964, 9.897], [2.336, 8.826, 7.311], [7.082, 0.059, 9.522], [1.877, 3.482, 10.13], [7.77, 0.373, 6.413], [4.191, 5.452, 5.941], [4.64, 9.638, 14.268], [1.474, 7.513, 7.788], [6.617, 9.7, 12.809], [8.383, 5.905, 6.235], [7.542, 0.557, 8.009], [5.347, 9.317, 7.761], [9.937, 8.491, 6.025], [5.214, 8.133, 8.876], [2.143, 9.734, 5.95], [0.735, 4.072, 12.176], [3.123, 5.885, 11.42], [3.899, 8.155, 9.816], [10.035, 0.387, 10.803], [5.153, 6.782, 7.96], [8.458, 3.424, 8.1], [4.051, 2.682, 12.068], [2.932, 2.97, 9.015], [4.464, 8.022, 12.363], [5.375, 6.476, 6.363], [9.471, 8.044, 13.567], [8.534, 5.994, 7.86], [1.585, 8.46, 11.79], [9.028, 3.075, 6.602], [7.654, 6.602, 12.05], [9.902, 4.574, 9.883], [8.937, 9.77, 6.114], [9.769, 7.748, 10.71], [9.098, 7.178, 5.488], [3.725, 9.862, 5.509], [1.899, 6.135, 7.008], [8.488, 10.472, 10.374], [8.52, 4.809, 8.97], [6.637, 5.621, 11.295], [2.922, 4.879, 6.769], [5.168, 9.394, 6.133], [10.449, 7.977, 7.479], [3.437, 10.376, 15.102], [0.84, 8.941, 5.246], [5.494, 6.503, 10.557], [4.312, 0.123, 11.763], [10.068, 10.319, 12.319], [4.714, 1.544, 11.061], [6.382, 10.398, 5.7], [2.355, 1.893, 7.961], [0.706, 8.375, 10.423], [4.077, 2.092, 9.675], [6.539, 3.855, 13.646], [8.192, 1.866, 5.905], [5.012, 9.493, 12.702], [2.261, 3.598, 5.977], [1.501, 7.397, 9.379], [8.988, 4.465, 5.75], [0.328, 3.514, 10.689], [2.422, 6.294, 15.109], [3.366, 2.572, 22.117], [3.463, 9.706, 16.605], [2.077, 4.325, 22.487], [5.336, 4.331, 16.929], [0.7, 4.324, 21.018], [-0.422, 9.574, 20.721], [7.358, 6.067, 20.527], [7.352, 9.569, 20.526], [6.573, 2.217, 13.483], [3.362, 9.572, 22.118], [6.368, 6.223, 16.823], [4.831, 6.073, 20.72], [4.516, 7.822, 22.538], [6.445, 4.214, 18.68], [2.104, 9.572, 20.535], [4.852, 7.656, 17.073], [8.618, 0.56, 18.333], [-0.372, 0.907, 17.004], [8.757, 0.46, 15.449], [7.322, 7.821, 22.479], [6.139, 0.862, 18.931], [10.11, 5.185, 15.033], [0.699, 7.825, 21.019], [9.106, 5.117, 18.193], [2.071, 0.822, 22.489], [1.974, 9.522, 18.29], [3.957, 2.919, 17.61], [3.368, 6.072, 22.115], [9.057, 2.724, 17.142], [5.951, 4.324, 21.012], [6.058, 7.863, 18.905], [9.763, 7.825, 22.542], [4.518, 4.323, 22.54], [2.074, 7.825, 22.491], [1.32, 4.331, 18.794], [1.094, 2.368, 16.782], [8.611, 9.572, 22.11], [2.108, 6.076, 20.534], [-0.42, 2.574, 20.721], [4.827, 9.574, 20.722], [3.268, 0.686, 18.662], [8.613, 2.573, 22.111], [4.75, 0.936, 17.393], [0.775, 8.981, 13.5], [4.514, 0.823, 22.542], [2.184, 2.441, 18.445], [7.321, 0.825, 22.475], [9.761, 0.823, 22.539], [2.255, 6.25, 18.456], [0.978, 7.793, 18.918], [7.324, 4.325, 22.488], [3.376, 7.977, 18.372], [5.944, 0.824, 21.01], [7.354, 2.581, 20.527], [7.377, 9.476, 18.435], [-0.417, 6.075, 20.726], [9.765, 4.322, 22.541], [0.788, 0.861, 18.888], [0.697, 0.824, 21.017], [8.612, 6.071, 22.113], [8.534, 7.998, 18.068], [3.806, 7.049, 15.492], [5.947, 7.824, 21.009], [2.719, 4.946, 14.184], [2.817, 4.232, 12.395], [6.078, 9.669, 16.838], [4.255, 1.256, 15.414], [2.106, 2.57, 20.535], [7.637, 6.273, 18.412], [4.828, 2.574, 20.722], [7.582, 2.418, 18.379], [2.056, 10.304, 14.309], [8.286, 8.647, 11.899], [4.085, 5.676, 17.776], [6.367, 2.239, 16.776], [-0.032, 4.324, 16.894], [9.623, 5.794, 13.293], [5.866, 4.599, 12.301], [0.71, 9.774, 16.802], [6.847, 0.626, 14.831], [1.682, 5.869, 16.528], [5.689, 4.244, 14.957], [8.073, 4.344, 13.565]]}, "run_times": ["melt and quench of 2 cells with the learned potential PET-MAD, 64 runs (155 atoms): 1,972 to 4,486 s each on 4 vCPUs (AMD EPYC, Intel Xeon).", "r²SCAN relaxation in VASP, 128 runs (155 atoms): 1,279 to 12,850 s each on 16 vCPUs (AMD EPYC, Intel Xeon).", "HSE06 single point in VASP, 4 runs (155 atoms): 1,274 to 2,523 s each on 16 vCPUs (AMD EPYC, Intel Xeon)."]}